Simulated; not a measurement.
{"formula": "HfNb2Ir", "space_group": "F-43m", "property": "optical response and colour of a metal", "method": {"name": "r²SCAN", "program": "dft", "known_error": "In our tests on 21 metals, its reflectance near 633 nm missed the measured one by 4 percentage points in the median, but by 19 to 28 in copper, TiN and AuAl₂, and in an earlier test by 38 in VN."}, "notes": ["The spectrum is that of independent particles, without local fields or spin–orbit coupling. The free electrons' damping isn't calculated, but taken as 0.1 eV. The transitions between bands are smeared by 0.1 eV, and their lifetimes, which would smooth peaks and dips, are left out.", "A reflectance is a flat surface's at normal incidence, and the colour is that of its mirror reflection in daylight. They and ε are means over polarisations. The film is free-standing and has that mean ε, and the sunlight is AM1.5G. The sphere is far smaller than the wavelength, and a value for a range is a mean over photon energy. The dip is the lowest clear local minimum from 390 to 750 nm, and its place is only rough.", "The lowest plasmon is taken as the first energy at which ε₁ rises through zero with an ε₂ under 2, or under 5 if that zero is sharp. The strongest peak of energy loss can lie far higher. Over 8 eV ε₁ often grazes zero, so the plasmon can be many eV wide, and another zero could have counted. Its energy hasn't been tested against measurement."], "values": {"unscreened_plasma_energy_of_free_electrons_eV": 4.93, "lowest_plasmon_eV": 14.37, "interband_onset_eV": null, "reflectance_percent": {"450 nm": 63, "550 nm": 60, "633 nm": 59, "650 nm": 60}, "permittivity_at_633_nm": {"ε1": -1.4, "ε2": 27}, "dip_in_reflectance": {"wavelength_nm": 620, "reflectance_percent": 59}, "interband_ε2": {"0.5 eV": 72, "0.75 eV": 67, "1 eV": 57, "1.25 eV": 65, "1.5 eV": 41, "2 eV": 27, "3 eV": 18, "5 eV": 13}, "plasmonic_quality_−ε1/ε2_at_633_nm": 0.05, "colour_CIELAB": {"L*": 82, "a*": 0, "b*": -2, "C*": 2}, "sunlight_absorbed_by_an_opaque_piece_percent": 34, "daylight_through_a_10_nm_film_percent": 15, "absorption_of_a_small_sphere_in_water_um2_per_um3": {"400 to 700 nm": 11, "700 to 1350 nm": 3.1}, "mean_interband_ε2_from_800_to_2500_nm": 61}, "structure": {"cell": {"a": 6.518}, "sites": [["Hf", "4a", 0, 0, 0], ["Nb", "4b", 0.5, 0.5, 0.5], ["Nb", "4c", 0.25, 0.25, 0.25], ["Ir", "4d", 0.75, 0.75, 0.75]], "relaxed_in": "r²SCAN", "starting_structure": "a calculated one from the Open Quantum Materials Database"}, "ground_state": {"method": "r²SCAN", "program": "dft", "energy_above_hull_meV_per_atom": 97, "magnetic_order": "none"}, "notes_on_the_results": {"notes": ["The mean ε₁ first rises through zero at 1.05 eV, but with an ε₂ of 57 that is too damped to count as a plasmon. The lowest zero that is sharp, or has little loss, is the plasmon at 14.37 eV.", "The mean ε₂ of the transitions between bands is already over 1 at 0.3 eV, the lowest energy that is looked at, so no onset is given. A clear window, in which it stays under 1 just above the plasmon, is looked for only where the plasmon lies under 5 eV.", "The absorption of a small sphere of it in water has no strong, clear peak between 0.5 and 5 eV, but rises to 41 μm² per μm³ by 5 eV. The sphere's plasmon needs ε₁ near −3.5 and a small ε₂."]}, "run_times": {"this_property": ["r²SCAN single point with independent-particle optics (4 atoms, 1,024 k-points, 77 bands, k·p interpolation between the k-points): 32 s on 4 vCPUs (AMD EPYC)."]}}